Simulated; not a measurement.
{"formula": "Sc2AlMoO6", "space_group": "R3", "property": "relaxed structure and formation energy", "method": {"name": "r²SCAN+U (U = 2.7 eV on Mo)", "program": "our DFT code", "known_error": "On oxides and halides with a U in our tests, it missed measured formation enthalpies by 0.03 eV per atom and volumes by 1% on average. Its competing phases and elements may have used one too. Put on one zero, their energies agreed within 0.13 meV per atom in nine of ten, but about one magnetic run in fifty ended in another state."}, "notes": ["A learned potential took the relaxation's first steps, and DFT finished it. No distortion of lower symmetry was looked for, except any that an order of spins or orbitals brings, so the crystal may be unstable against one.", "The hull is built from a list of measured and predicted phases of these elements, in the same method. Most of those were relaxed by a learned potential and then loosely by DFT, which in a few left the potential's cell as it was.", "The energies of the metals with a U, and of O₂, F₂ and Cl₂, each have a shift that is fitted to measured formation enthalpies.", "A label such as Sc1 counts that element's sites, in the structure's order.", "The formation energy is relative to hcp Sc (ferromagnetic in r²SCAN, unlike the real metal; the moments lower that metal by about 40 meV per Sc atom), fcc Al, Mo's fitted energy and O₂'s fitted energy.", "Our list of phases has no other structure of this formula, so none was compared.", "In r²SCAN+U, our DFT code puts Mo₂O₃, of which our lists have no measured sample, 0.2 eV per Mo below a mixture of Mo and MoO₂, with the metal at its fitted energy. VASP, whose U acts on other orbitals, puts it 0.1 eV above. So the energy of a reaction in which trivalent Mo changes its valence is unsure by a few tenths of an eV per Mo, which can bear on the energy above the hull. The U also works against Mo–Mo bonds, and removes the pairs of MoO₂'s measured structure.", "Its gap is called direct or indirect in the zone of the magnetic cell, which is twice as large as the crystal's primitive cell and folds its bands.", "The gap in r²SCAN+U may be too narrow, but a U on Mo or W can also open a gap in a crystal that is really a metal.", "r²SCAN+U can choose the wrong magnetic order, or give one to a crystal that really has none."], "values": {"formation_energy_eV_per_atom": -3.247, "energy_above_hull_meV_per_atom": 58, "band_gap_eV": 3.16, "gap_is_direct": false, "least_direct_gap_eV": 3.37, "density_g_per_cm3": 4.72, "volume_Å3_per_atom": 10.87, "magnetic_order": "antiferromagnetic", "kind_of_order_is_decided_in_this_method": true, "net_moment_μB_per_formula_unit": 0.0, "dimensions_of_bonding": 3, "is_polar": true, "nearest_neighbours_Å": {"Al–O": 1.9, "Sc–O": 2.03, "Mo–O": 2.1}, "neighbours": {"Sc1": "6 O (3 at 2.08 and 3 at 2.19 Å) [ScO₆ octahedron, angles 72 to 106°]", "Sc2": "6 O (3 at 2.03 and 3 at 2.23 Å) [ScO₆ octahedron, angles 77 to 108°]", "Al": "6 O (3 at 1.90 and 3 at 1.97 Å) [AlO₆ octahedron, angles 82 to 98°]", "Mo": "6 O (3 at 2.10 and 3 at 2.16 Å) [MoO₆ octahedron, angles 83 to 99°]", "O1": "1 Al at 1.90 Å, 2 Sc at 2.08 and 2.23 Å and 1 Mo at 2.16 Å", "O2": "1 Al at 1.97 Å, 2 Sc at 2.03 and 2.19 Å and 1 Mo at 2.10 Å"}, "shortest_distances_of_other_pairs_Å": {"Sc–Al": 2.89, "Sc–Mo": 2.89, "Al–Mo": 3.79, "Sc–Sc": 3.79}, "lowest_mixture_of_other_formulas": [{"formula": "Sc3AlO6", "space_group": "R-3", "share_of_atoms": 0.667, "formation_energy_eV_per_atom": -3.81, "structure_is_from": "Alexandria"}, {"formula": "Mo2O3", "space_group": "R-3c", "share_of_atoms": 0.25, "formation_energy_eV_per_atom": -1.926, "structure_is_by_analogy": true}, {"formula": "Al2O3", "space_group": "R-3c", "share_of_atoms": 0.083, "formation_energy_eV_per_atom": -3.397, "structure_is_from": "the Materials Project"}], "energy_above_that_mixture_meV_per_atom": 58}, "structure": {"cell": {"a": 5.21, "c": 13.876}, "sites": [["Sc", "3a", 0, 0, 0], ["Sc", "3a", 0, 0, 0.5], ["Al", "3a", 0, 0, 0.2084], ["Mo", "3a", 0, 0, 0.7087], ["O", "9b", 0.0342, 0.3341, 0.2748], ["O", "9b", 0.0517, 0.6756, 0.782]], "relaxed_in": "r²SCAN+U (U = 2.7 eV on Mo)", "before_relaxation": {"source": "a calculated one from the Alexandria database", "space_group": "R3", "cell": {"a": 5.262, "c": 14.068}, "sites": [["Sc", "3a", 0, 0, 0], ["Sc", "3a", 0, 0, 0.5003], ["Al", "3a", 0, 0, 0.208], ["Mo", "3a", 0, 0, 0.7084], ["O", "9b", 0.0317, 0.3335, 0.2743], ["O", "9b", 0.0505, 0.6726, 0.7819]]}}, "notes_on_the_results": {"notes": ["Through its 6 O, Sc1 shares a face with 1 Al, edges with 3 Mo, and corners with 6 Sc (Sc–O–Sc 123 to 128°) and 3 Al. Through its 6 O, Sc2 shares a face with 1 Mo, edges with 3 Al, and corners with 6 Sc (Sc–O–Sc 123 to 128°) and 3 Mo. Through its 6 O, Al shares a face with 1 Sc, edges with 3 Sc, and corners with 3 Sc and 6 Mo. Through its 6 O, Mo shares a face with 1 Sc, edges with 3 Sc, and corners with 3 Sc and 6 Al.", "Occupations of the d shells' natural orbitals, out of 1 for each spin, with U = 2.7 eV on Mo: Mo, majority 0.97 × 2, 0.96, 0.30 × 2 and minority 0.26 × 2, 0.12, 0.11 × 2."]}, "run_times": {"relaxation_and_ground_state": ["The learned potential PET-MAD, first guess at the structure, which DFT may not use (10 atoms): 12 s on 4 vCPUs (Intel Xeon).", "Our DFT code, r²SCAN+U single point, 6 runs (spin-polarised): from 9 s (10 atoms, 98 k-points, light settings) to 22 s (10 atoms, 7×7×7 k-mesh) on 4 vCPUs (AMD EPYC), summing to 79 s.", "Our DFT code, r²SCAN+U single point, 4 runs (spin-polarised): from 10 s (20 atoms, 54 k-points, light settings) to 51 s (20 atoms, 216 k-points) on 16 vCPUs (AMD EPYC), summing to 84 s.", "Our DFT code, r²SCAN+U relaxation (10 atoms, 98 k-points, spin-polarised, 6 steps): 13 s on 16 vCPUs (AMD EPYC).", "Our DFT code, r²SCAN+U single point (10 atoms, 98 k-points, light settings): 6 s on 4 vCPUs (AMD EPYC).", "Our DFT code, r²SCAN+U single point with band energies, 2 runs (20 atoms, 216 k-points, spin-polarised): 46 s (bands at 63 k-points) and 89 s (bands at 154 k-points) on 16 vCPUs (AMD EPYC).", "Together these used 68 vCPU-minutes."]}}